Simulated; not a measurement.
{"formula": "Ba3ZrF10", "space_group": "Cmcm", "property": "dielectric response", "method": {"name": "r²SCAN perturbation theory, at 0 K", "program": "dft", "known_error": "In our tests against measurements, in r²SCAN, electronic permittivities under 5, in transition metals' compounds, were typically 10% off (4 crystals), and static ones under 20 were 4% off (85, mostly measured at room temperature)."}, "notes": ["The indices and the reflectance, at normal incidence, hold well below the gap and above the vibrations, and the polarisability is by Clausius and Mossotti's relation. A single permittivity is a mean over directions, and the single index and the reflectance follow from the mean electronic permittivity. The principal indices are listed lowest first, and the birefringence is their spread.", "Tensors have x along a and y in the plane of a and b, and a Born tensor is that of the atom at its site's listed position, with a row for each direction of the field. An element's sites are numbered in the structure's order.", "The listed frequencies are harmonic, at Γ and transverse, with each degenerate set given once. Stability away from Γ wasn't calculated.", "The remaining notes are on the crystal's structure and ground state.", "The gap of a halide in r²SCAN is typically 25 to 35% too narrow, by our tests."], "structure": {"cell": {"a": 10.989, "b": 13.303, "c": 6.093}, "sites": [["Ba", "4c", 0, 0.1116, 0.25], ["Ba", "8g", 0.2139, 0.3882, 0.25], ["Zr", "4c", 0, 0.6795, 0.25], ["F", "8e", 0.1386, 0, 0], ["F", "8f", 0, 0.3979, 0.0404], ["F", "8g", 0.1628, 0.5955, 0.25], ["F", "16h", 0.1171, 0.2313, 0.5399]], "relaxed_in": "r²SCAN", "starting_structure": "a calculated one from the Materials Project"}, "values": {"static_permittivity": 10.8, "electronic_permittivity": 2.45, "ionic_permittivity": 8.38, "refractive_index": 1.57, "principal_refractive_indices": [1.548, 1.569, 1.578], "birefringence": 0.029, "reflectance_below_the_gap": 0.049, "electronic_polarisability_Å3_per_formula_unit": 17.3, "static_permittivity_tensor": [[8.29, 0, 0], [0, 9.24, 0], [0, 0, 15.0]], "electronic_permittivity_tensor": [[2.46, 0, 0], [0, 2.4, 0], [0, 0, 2.49]], "born_charges_e": [{"site": "Ba1", "mean": 2.68, "tensor": [[2.54, 0, 0], [0, 2.68, 0], [0, 0, 2.82]]}, {"site": "Ba2", "mean": 2.69, "tensor": [[2.87, -0.05, 0], [0.09, 2.55, 0], [0, 0, 2.64]]}, {"site": "Zr", "mean": 4.56, "tensor": [[4.5, 0, 0], [0, 4.23, 0], [0, 0, 4.95]]}, {"site": "F1", "mean": -1.34, "tensor": [[-1.39, 0, 0], [0, -1.31, -0.07], [0, -0.04, -1.32]]}, {"site": "F2", "mean": -1.23, "tensor": [[-1.14, 0, 0], [0, -0.89, -0.37], [0, -0.43, -1.67]]}, {"site": "F3", "mean": -1.22, "tensor": [[-1.42, 0.5, 0], [0.52, -1.28, 0], [0, 0, -0.98]]}, {"site": "F4", "mean": -1.25, "tensor": [[-1.21, 0.26, 0.15], [0.26, -1.27, -0.27], [0.16, -0.24, -1.28]]}], "infrared_active_frequencies_cm-1": [41, 71, 87, 88, 105, 111, 115, 129, 138, 144, 153, 179, 221, 222, 224, 233, 239, 274, 278, 282, 295, 302, 302, 341, 349, 362, 365, 378, 412, 414, 438, 540], "permittivity_that_each_adds": [1.57, 0.03, 0.78, 0.0, 1.14, 0.04, 0.67, 0.58, 0.08, 0.08, 0.37, 0.57, 0.44, 0.01, 0.59, 0.14, 0.01, 0.23, 0.0, 0.07, 0.13, 0.32, 0.04, 0.0, 0.03, 0.02, 0.01, 0.03, 0.13, 0.07, 0.21, 0.01], "other_optical_frequencies_cm-1": [39, 53, 65, 71, 82, 83, 86, 91, 94, 104, 108, 124, 130, 133, 134, 135, 142, 142, 151, 164, 175, 207, 215, 218, 223, 230, 241, 246, 255, 258, 264, 276, 281, 288, 295, 304, 305, 320, 330, 351, 358, 363, 365, 370, 376, 416, 423, 450, 539], "highest_polar_longitudinal_frequency_cm-1": 548}, "ground_state": {"method": "r²SCAN", "program": "dft", "energy_above_hull_meV_per_atom": 3, "magnetic_order": "none"}, "notes_on_the_results": {"notes": ["Of the 8.38 that the ions add to the mean permittivity, 1.57 comes from the vibration at 41 cm⁻¹ (kinetic energy 97% F), 1.14 from that at 105 cm⁻¹ (42% Ba, 39% F and 20% Zr) and 0.78 from that at 87 cm⁻¹ (78% Ba and 17% F). The polar vibrations' mean frequency, weighted by what each adds and taken over inverse squares, is 80 cm⁻¹.", "The lowest optical vibration's kinetic energy is 73% Ba and 27% F, and the highest one's 97% F.", "The structure's symmetry forbids piezoelectricity."]}, "run_times": {"this_property": ["r²SCAN DFPT Γ-point phonons, permittivity and Born charges with their ground state (28 atoms, 24 k-points, further k-points of its own for the field's response): 1.9 min on 16 vCPUs (Intel Xeon)."]}}